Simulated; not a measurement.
{"formula": "Sr2AuIn7", "space_group": "P4mm", "property": "relaxed structure and formation energy", "method": {"name": "r²SCAN", "program": "dft", "known_error": "On alloys and other crystals with few anions or none in our tests, it missed measured formation enthalpies by 0.05 eV per atom and volumes by 1.5% on average. Its competing phases and elements may have used any of our builds. Put on one zero, their energies agreed within 0.13 meV per atom in nine of ten, but about one magnetic run in fifty ended in another state."}, "notes": ["A learned potential took the relaxation's first steps, and DFT finished it. No distortion of lower symmetry was looked for, except any that an order of spins or orbitals brings, so the crystal may be unstable against one.", "The values with spin–orbit coupling rest on a further run, with no atom moved. All the others leave it out.", "The hull is built from a list of measured and predicted phases of these elements, in the same method. Most of those were relaxed by a learned potential and then loosely by DFT, which in a few left the potential's cell as it was.", "In our tests the cohesive energies of 22 transition metals missed by 0.4 eV per atom on average, and a compound carries its elements' errors in proportion.", "The states at the Fermi level are averaged over about 0.1 eV.", "A label such as Sr1 counts that element's sites, in the structure's order.", "The formation energy is relative to fcc Sr (ferromagnetic in r²SCAN, unlike the real metal; the moments lower that metal by about 8 meV per Sr atom), fcc Au and tetragonal In.", "Our list of phases has no other structure of this formula, so none was compared."], "values": {"formation_energy_eV_per_atom": -0.49, "energy_above_hull_meV_per_atom": 0, "cohesive_energy_eV_per_atom": 2.87, "band_gap_eV": 0.0, "states_at_fermi_level_per_eV_per_atom": 0.25, "unenhanced_sommerfeld_coefficient_mJ_per_K2_per_mol_of_atoms": 0.58, "density_g_per_cm3": 7.07, "volume_Å3_per_atom": 27.6, "magnetic_order": "none", "formation_energy_with_spin_orbit_eV_per_atom": -0.499, "band_gap_with_spin_orbit_eV": 0.0, "states_at_fermi_level_with_spin_orbit_per_eV_per_atom": 0.24, "dimensions_of_bonding": 3, "is_polar": true, "nearest_neighbours_Å": {"Au–In": 2.68, "In–In": 2.8, "Sr–Au": 3.58, "Sr–In": 3.6}, "neighbours": {"Sr1": "16 In at 3.60 to 3.99 Å", "Sr2": "4 Au at 3.58 Å and 12 In (4 at 3.60, 4 at 3.71 and 4 at 3.96 Å)", "Au": "5 In (1 at 2.68 and 4 at 2.82 Å) and 4 Sr at 3.58 Å", "In1": "1 Au at 2.68 Å, 4 In at 2.98 Å and 4 Sr at 3.60 Å", "In2 and In3": "5 In at 2.80 to 2.97 Å and 4 Sr at 3.60 to 3.62 Å", "In4": "2 Au at 2.82 Å, 6 In (2 at 2.97 and 4 at 3.33 Å) and 4 Sr (2 at 3.71 and 2 at 3.96 Å) [distorted cuboctahedron]", "In5": "8 In (2 at 2.96, 2 at 2.98 and 4 at 3.33 Å) and 4 Sr (2 at 3.96 and 2 at 3.99 Å) [distorted cuboctahedron]"}, "lowest_mixture_of_other_formulas": [{"formula": "SrIn4", "space_group": "I4/mmm", "share_of_atoms": 0.5, "formation_energy_eV_per_atom": -0.407, "structure_is_from": "the Materials Project"}, {"formula": "SrAuIn3", "space_group": "I4mm", "share_of_atoms": 0.5, "formation_energy_eV_per_atom": -0.565, "structure_is_from": "the Materials Project"}], "energy_above_that_mixture_meV_per_atom": -4}, "structure": {"cell": {"a": 4.706, "c": 12.466}, "sites": [["Sr", "1a", 0, 0, 0], ["Sr", "1b", 0.5, 0.5, 0.4856], ["Au", "1a", 0, 0, 0.3797], ["In", "1a", 0, 0, 0.5948], ["In", "1b", 0.5, 0.5, 0.1093], ["In", "1b", 0.5, 0.5, 0.8847], ["In", "2c", 0.5, 0, 0.2552], ["In", "2c", 0.5, 0, 0.7412]], "relaxed_in": "r²SCAN", "before_relaxation": {"source": "a guess, made by putting other elements into another crystal's structure, and relaxing or resizing it with learned potentials", "space_group": "P4mm", "cell": {"a": 4.741, "c": 12.27}, "sites": [["Sr", "1a", 0, 0, 0], ["Sr", "1b", 0.5, 0.5, 0.4778], ["Au", "1a", 0, 0, 0.3707], ["In", "1a", 0, 0, 0.5888], ["In", "1b", 0.5, 0.5, 0.103], ["In", "1b", 0.5, 0.5, 0.8772], ["In", "2c", 0.5, 0, 0.249], ["In", "2c", 0.5, 0, 0.7355]]}}, "notes_on_the_results": {"notes": ["The relaxed crystal is itself among the listed phases, one built by analogy with a form of Ca₂AuGa₇.", "No moments survive from a start with parallel spins."]}, "run_times": {"relaxation_and_ground_state": ["The learned potential PET-MAD, first guess at the structure, which DFT may not use (10 atoms): 16 s on 4 vCPUs (AMD EPYC).", "r²SCAN single point, 4 runs (10 atoms): from 14 s (128 k-points, light settings) to 28 s (324 k-points) on 4 vCPUs (AMD EPYC), summing to 80 s.", "r²SCAN relaxation (10 atoms, 128 k-points, 5 steps): 32 s on 4 vCPUs (AMD EPYC).", "r²SCAN single point with band energies (10 atoms, 196 k-points, bands at 104 k-points): 15 s on 16 vCPUs (AMD EPYC).", "r²SCAN single point with density of states (10 atoms, 72 k-points, 576-point k-mesh for the density of states): 25 s on 4 vCPUs (AMD EPYC).", "r²SCAN+SOC single point with density of states (10 atoms, 72 k-points, 576-point k-mesh for the density of states): 36 s on 16 vCPUs (AMD EPYC).", "Together these used 24 vCPU-minutes."]}}